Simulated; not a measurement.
{"formula": "Ca3Zr2O7", "space_group": "Cmcm", "property": "a calculation that gave no result", "of": {"calculation": "the vibrations' shifts with pressure"}, "method": {"name": "the vibrations' shifts with pressure, for the crystal as relaxed in r²SCAN", "program": "dft"}, "notes": ["The remaining notes are on the crystal's structure and ground state.", "The gap in r²SCAN is typically 20 to 30% too narrow, by our tests."], "caution": "The crystal's structure or ground state is in some doubt; see the notes after the results.", "structure": {"cell": {"a": 19.847, "b": 5.753, "c": 5.738}, "sites": [["Ca", "4c", 0, 0.2217, 0.25], ["Ca", "8g", 0.1923, 0.2435, 0.25], ["Zr", "8g", 0.1014, 0.745, 0.25], ["O", "4c", 0, 0.6296, 0.25], ["O", "8e", 0.0763, 0, 0], ["O", "8e", 0.3726, 0, 0], ["O", "8g", 0.2008, 0.8529, 0.25]], "relaxed_in": "r²SCAN", "starting_structure": "a calculated one from the Materials Project"}, "ground_state": {"method": "r²SCAN", "program": "dft", "energy_above_hull_meV_per_atom": 61, "magnetic_order": "none"}, "notes_on_the_results": {"notes": ["It stopped with an error.", "The remaining notes are on the crystal's structure and ground state.", "Another structure of this formula, one built by analogy in space group Cmc2_1, lies 37 meV per atom below the crystal."]}, "run_times": {"this_calculation": ["r²SCAN relaxation in a fixed cell, 6 runs (24 atoms, 128 k-points): from 17 s (3 steps) to 79 s (5 steps) on 16 vCPUs (AMD EPYC), summing to 3.7 min.", "r²SCAN DFPT Γ-point phonons with their ground state, 2 runs (24 atoms, 32 k-points): 39 to 45 s each on 16 vCPUs (AMD EPYC).", "The DFT code, check of an input that wasn't run, unfinished: 1 s on 16 vCPUs (AMD EPYC).", "Together these used 82 vCPU-minutes."]}}